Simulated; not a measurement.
{"material": "amorphous Sc₀.₈Hf₀.₂O₁.₆ on GaN", "family": "amorphous insulators on GaN and silicon carbide", "design": {"channel": "GaN", "host": "Sc", "guest": "Hf", "share": 0.2, "nitrogen": 0}, "what": "one periodic stack of partly crystallised Sc₀.₈Hf₀.₂O₁.₆ and GaN(0001), with two interfaces", "formula": "Ga120Hf8Sc32H18N120O73", "method": "Quenched from the melt with the learned potential PET-MAD, and partly relaxed in r²SCAN with the channel's inner planes held. The barriers use this stack's line-up, HSE06 edges for the channel, and dielectric-dependent PBE0 edges for the vibrating glass. The channel is two mirrored halves, whose backs are capped with hydrogen and face each other across a gap.", "check_against_measurements": {"summary": "Barriers for holes were compared with 18 photoemission values from three groups, mostly of simple oxides on GaN. A change of insulator within one group's values was 0.63 eV off, against 1.03 eV for predicting no change, but among the metal oxides alone it was hardly better than predicting no change. Barriers for electrons failed the same check (1.6 eV off, no better than no change), and oxynitrides, the interface's own dipole and the other properties are unchecked.", "properties": {"barrier for holes": {"bar": "missed, with an error in a change of 0.63 eV, where 0.5 was allowed and predicting no change gives 1.03", "least_change_taken_as_resolved": "0.65 eV"}}, "failed": {"barrier for electrons": "an error in a change of 1.63 eV, against a bar of 0.50 and 1.60 for predicting no change"}}, "known_limit": "Against 12 measured cases on GaN and SiC, ten of this method's conduction edges were within about 0.8 eV, as often high as low. MgO's was about 3 eV too low, and that of an oxide of Al and Ti 1.5 eV too high. So a change in the barrier for electrons between insulators was no better than predicting none.", "caveats": ["By our own rule, a cell is partly crystallised if its cations' strongest Bragg peak is over half a perfect crystal's. Glassy ones have 0.15 to 0.4 of it, and some lie between.", "The hybrid's gaps of these glasses can miss those of real films by about 2 eV either way. Silica's is 9.9 eV against a measured 8.9 (Afanas'ev and Stesmans, 2000), and MgO's barriers on GaN are 2.3 eV for holes and 0.1 for electrons, against a measured 1.2 and 2.8 (Supardan and colleagues, 2019)."], "quench_ps": 13.8, "partly_crystallised": true, "strongest_bragg_peak_of_the_cations": 0.519, "barriers_ev": {"electrons": 1.501, "holes": 1.317}, "r2scan_gap_at_one_k_point_ev": 2.336, "largest_force_left_ev_angstrom": 0.102, "structure_from_learned_potential": {"lattice_angstrom": [[9.567, 5.524, 0.0], [-9.567, 5.524, 0.0], [0.0, 0.0, 44.275]], "sites_fractional": [["Ga", 0.0032, 0.4959, 0.6327], ["Ga", 0.1697, 0.8312, 0.6355], ["Ga", 0.0035, 0.9951, 0.6341], ["Ga", 0.1685, 0.33, 0.634], ["Ga", 0.3332, 0.6631, 0.6347], ["Ga", 0.3349, 0.1632, 0.6353], ["Ga", 0.4967, 0.4942, 0.6323], ["Ga", 0.6671, 0.8322, 0.6324], ["Ga", 0.5012, 0.9957, 0.6348], ["Ga", 0.6661, 0.3275, 0.6319], ["Ga", 0.8347, 0.6615, 0.6326], ["Ga", 0.834, 0.1614, 0.6333], ["N", 0.1675, 0.6653, 0.6195], ["N", 0.3358, 0.9986, 0.62], ["N", 0.1699, 0.1644, 0.6196], ["N", 0.3319, 0.4975, 0.619], ["N", 0.4984, 0.8294, 0.6193], ["N", 0.4992, 0.3287, 0.619], ["N", 0.6667, 0.6629, 0.6194], ["N", 0.837, 0.9953, 0.6188], ["N", 0.6671, 0.1605, 0.619], ["N", 0.8348, 0.4951, 0.6188], ["N", 0.002, 0.8283, 0.6198], ["N", 0.0011, 0.3283, 0.6191], ["Ga", 0.1671, 0.6672, 0.5754], ["Ga", 0.3337, 1.0, 0.5757], ["Ga", 0.1674, 0.1666, 0.5755], ["Ga", 0.3327, 0.5, 0.575], ["Ga", 0.4993, 0.8329, 0.5752], ["Ga", 0.4994, 0.3323, 0.5749], ["Ga", 0.6667, 0.6663, 0.575], ["Ga", 0.8342, 0.9994, 0.575], ["Ga", 0.6665, 0.1652, 0.575], ["Ga", 0.8337, 0.4994, 0.5747], ["Ga", 0.0009, 0.833, 0.5754], ["Ga", 0.0002, 0.3325, 0.5751], ["N", 0.0, 0.5, 0.5606], ["N", 0.1667, 0.8333, 0.5606], ["N", 0.0, 0.0, 0.5606], ["N", 0.1667, 0.3333, 0.5606], ["N", 0.3333, 0.6667, 0.5606], ["N", 0.3333, 0.1667, 0.5606], ["N", 0.5, 0.5, 0.5606], ["N", 0.6667, 0.8333, 0.5606], ["N", 0.5, 0.0, 0.5606], ["N", 0.6667, 0.3333, 0.5606], ["N", 0.8333, 0.6667, 0.5606], ["N", 0.8333, 0.1667, 0.5606], ["Ga", 0.0, 0.5, 0.5164], ["Ga", 0.1667, 0.8333, 0.5164], ["Ga", 0.0, 0.0, 0.5164], ["Ga", 0.1667, 0.3333, 0.5164], ["Ga", 0.3333, 0.6667, 0.5164], ["Ga", 0.3333, 0.1667, 0.5164], ["Ga", 0.5, 0.5, 0.5164], ["Ga", 0.6667, 0.8333, 0.5164], ["Ga", 0.5, 0.0, 0.5164], ["Ga", 0.6667, 0.3333, 0.5164], ["Ga", 0.8333, 0.6667, 0.5164], ["Ga", 0.8333, 0.1667, 0.5164], ["N", 0.1667, 0.6667, 0.5019], ["N", 0.3333, 1.0, 0.5019], ["N", 0.1667, 0.1667, 0.5019], ["N", 0.3333, 0.5, 0.5019], ["N", 0.5, 0.8333, 0.5019], ["N", 0.5, 0.3333, 0.5019], ["N", 0.6667, 0.6667, 0.5019], ["N", 0.8333, 1.0, 0.5019], ["N", 0.6667, 0.1667, 0.5019], ["N", 0.8333, 0.5, 0.5019], ["N", 0.0, 0.8333, 0.5019], ["N", 1.0, 0.3333, 0.5019], ["Ga", 0.1667, 0.6667, 0.4577], ["Ga", 0.3333, 1.0, 0.4577], ["Ga", 0.1667, 0.1667, 0.4577], ["Ga", 0.3333, 0.5, 0.4577], ["Ga", 0.5, 0.8333, 0.4577], ["Ga", 0.5, 0.3333, 0.4577], ["Ga", 0.6667, 0.6667, 0.4577], ["Ga", 0.8333, 1.0, 0.4577], ["Ga", 0.6667, 0.1667, 0.4577], ["Ga", 0.8333, 0.5, 0.4577], ["Ga", 0.0, 0.8333, 0.4577], ["Ga", 1.0, 0.3333, 0.4577], ["N", 0.0, 0.5, 0.4433], ["N", 0.1667, 0.8333, 0.4433], ["N", 0.0, 0.0, 0.4433], ["N", 0.1667, 0.3333, 0.4433], ["N", 0.3333, 0.6667, 0.4433], ["N", 0.3333, 0.1667, 0.4433], ["N", 0.5, 0.5, 0.4433], ["N", 0.6667, 0.8333, 0.4433], ["N", 0.5, 0.0, 0.4433], ["N", 0.6667, 0.3333, 0.4433], ["N", 0.8333, 0.6667, 0.4433], ["N", 0.8333, 0.1667, 0.4433], ["Ga", 0.0, 0.5, 0.3991], ["Ga", 0.1667, 0.8333, 0.3991], ["Ga", 0.0, 0.0, 0.3991], ["Ga", 0.1667, 0.3333, 0.3991], ["Ga", 0.3333, 0.6667, 0.3991], ["Ga", 0.3333, 0.1667, 0.3991], ["Ga", 0.5, 0.5, 0.3991], ["Ga", 0.6667, 0.8333, 0.3991], ["Ga", 0.5, 0.0, 0.3991], ["Ga", 0.6667, 0.3333, 0.3991], ["Ga", 0.8333, 0.6667, 0.3991], ["Ga", 0.8333, 0.1667, 0.3991], ["N", 0.1667, 0.6667, 0.3846], ["N", 0.3333, 1.0, 0.3846], ["N", 0.1667, 0.1667, 0.3846], ["N", 0.3333, 0.5, 0.3846], ["N", 0.5, 0.8333, 0.3846], ["N", 0.5, 0.3333, 0.3846], ["N", 0.6667, 0.6667, 0.3846], ["N", 0.8333, 1.0, 0.3846], ["N", 0.6667, 0.1667, 0.3846], ["N", 0.8333, 0.5, 0.3846], ["N", 0.0, 0.8333, 0.3846], ["N", 1.0, 0.3333, 0.3846], ["H", 0.3333, 1.0, 0.3616], ["H", 0.1667, 0.1667, 0.3616], ["H", 0.3333, 0.5, 0.3616], ["H", 0.5, 0.8333, 0.3616], ["H", 0.6667, 0.6667, 0.3616], ["H", 0.6667, 0.1667, 0.3616], ["H", 0.8333, 0.5, 0.3616], ["H", 0.0, 0.8333, 0.3616], ["H", 1.0, 0.3333, 0.3616], ["Ga", 0.0014, 0.5036, 0.0012], ["Ga", 0.1685, 0.8376, 0.0024], ["Ga", 0.9993, 0.0055, 0.0002], ["Ga", 0.1677, 0.3354, 0.9997], ["Ga", 0.3347, 0.6702, 0.0009], ["Ga", 0.3363, 0.1747, 0.0005], ["Ga", 0.5029, 0.5061, 0.9989], ["Ga", 0.6681, 0.839, 0.9983], ["Ga", 0.5022, 0.0036, 0.0003], ["Ga", 0.6694, 0.3388, 0.9986], ["Ga", 0.8355, 0.6705, 0.0001], ["Ga", 0.833, 0.1707, 0.9979], ["N", 0.1682, 0.6705, 0.0153], ["N", 0.3364, 0.0059, 0.0147], ["N", 0.1671, 0.1695, 0.0144], ["N", 0.3357, 0.5029, 0.0144], ["N", 0.502, 0.8372, 0.0142], ["N", 0.5045, 0.3403, 0.0142], ["N", 0.6698, 0.673, 0.0137], ["N", 0.8325, 0.0046, 0.014], ["N", 0.6675, 0.1711, 0.0139], ["N", 0.8347, 0.5043, 0.0143], ["N", 1.0, 0.8376, 0.0147], ["N", 0.9991, 0.3346, 0.0142], ["Ga", 0.167, 0.6669, 0.0591], ["Ga", 0.3344, 0.0013, 0.0587], ["Ga", 0.1667, 0.1669, 0.0585], ["Ga", 0.3339, 0.5001, 0.0584], ["Ga", 0.5008, 0.834, 0.0584], ["Ga", 0.5012, 0.3347, 0.0583], ["Ga", 0.6669, 0.6676, 0.0581], ["Ga", 0.8328, 0.0006, 0.0581], ["Ga", 0.6673, 0.1676, 0.0581], ["Ga", 0.8332, 0.5003, 0.0585], ["Ga", 0.9995, 0.8338, 0.0588], ["Ga", 0.9995, 0.3327, 0.0582], ["N", 0.0, 0.5, 0.0731], ["N", 0.1667, 0.8333, 0.0731], ["N", 0.0, 0.0, 0.0731], ["N", 0.1667, 0.3333, 0.0731], ["N", 0.3333, 0.6667, 0.0731], ["N", 0.3333, 0.1667, 0.0731], ["N", 0.5, 0.5, 0.0731], ["N", 0.6667, 0.8333, 0.0731], ["N", 0.5, 0.0, 0.0731], ["N", 0.6667, 0.3333, 0.0731], ["N", 0.8333, 0.6667, 0.0731], ["N", 0.8333, 0.1667, 0.0731], ["Ga", 0.0, 0.5, 0.1173], ["Ga", 0.1667, 0.8333, 0.1173], ["Ga", 0.0, 0.0, 0.1173], ["Ga", 0.1667, 0.3333, 0.1173], ["Ga", 0.3333, 0.6667, 0.1173], ["Ga", 0.3333, 0.1667, 0.1173], ["Ga", 0.5, 0.5, 0.1173], ["Ga", 0.6667, 0.8333, 0.1173], ["Ga", 0.5, 0.0, 0.1173], ["Ga", 0.6667, 0.3333, 0.1173], ["Ga", 0.8333, 0.6667, 0.1173], ["Ga", 0.8333, 0.1667, 0.1173], ["N", 0.1667, 0.6667, 0.1318], ["N", 0.3333, 1.0, 0.1318], ["N", 0.1667, 0.1667, 0.1318], ["N", 0.3333, 0.5, 0.1318], ["N", 0.5, 0.8333, 0.1318], ["N", 0.5, 0.3333, 0.1318], ["N", 0.6667, 0.6667, 0.1318], ["N", 0.8333, 1.0, 0.1318], ["N", 0.6667, 0.1667, 0.1318], ["N", 0.8333, 0.5, 0.1318], ["N", 0.0, 0.8333, 0.1318], ["N", 1.0, 0.3333, 0.1318], ["Ga", 0.1667, 0.6667, 0.176], ["Ga", 0.3333, 1.0, 0.176], ["Ga", 0.1667, 0.1667, 0.176], ["Ga", 0.3333, 0.5, 0.176], ["Ga", 0.5, 0.8333, 0.176], ["Ga", 0.5, 0.3333, 0.176], ["Ga", 0.6667, 0.6667, 0.176], ["Ga", 0.8333, 1.0, 0.176], ["Ga", 0.6667, 0.1667, 0.176], ["Ga", 0.8333, 0.5, 0.176], ["Ga", 0.0, 0.8333, 0.176], ["Ga", 1.0, 0.3333, 0.176], ["N", 0.0, 0.5, 0.1904], ["N", 0.1667, 0.8333, 0.1904], ["N", 0.0, 0.0, 0.1904], ["N", 0.1667, 0.3333, 0.1904], ["N", 0.3333, 0.6667, 0.1904], ["N", 0.3333, 0.1667, 0.1904], ["N", 0.5, 0.5, 0.1904], ["N", 0.6667, 0.8333, 0.1904], ["N", 0.5, 0.0, 0.1904], ["N", 0.6667, 0.3333, 0.1904], ["N", 0.8333, 0.6667, 0.1904], ["N", 0.8333, 0.1667, 0.1904], ["Ga", 0.0, 0.5, 0.2346], ["Ga", 0.1667, 0.8333, 0.2346], ["Ga", 0.0, 0.0, 0.2346], ["Ga", 0.1667, 0.3333, 0.2346], ["Ga", 0.3333, 0.6667, 0.2346], ["Ga", 0.3333, 0.1667, 0.2346], ["Ga", 0.5, 0.5, 0.2346], ["Ga", 0.6667, 0.8333, 0.2346], ["Ga", 0.5, 0.0, 0.2346], ["Ga", 0.6667, 0.3333, 0.2346], ["Ga", 0.8333, 0.6667, 0.2346], ["Ga", 0.8333, 0.1667, 0.2346], ["N", 0.1667, 0.6667, 0.2491], ["N", 0.3333, 1.0, 0.2491], ["N", 0.1667, 0.1667, 0.2491], ["N", 0.3333, 0.5, 0.2491], ["N", 0.5, 0.8333, 0.2491], ["N", 0.5, 0.3333, 0.2491], ["N", 0.6667, 0.6667, 0.2491], ["N", 0.8333, 1.0, 0.2491], ["N", 0.6667, 0.1667, 0.2491], ["N", 0.8333, 0.5, 0.2491], ["N", 0.0, 0.8333, 0.2491], ["N", 1.0, 0.3333, 0.2491], ["H", 0.3333, 1.0, 0.2721], ["H", 0.1667, 0.1667, 0.2721], ["H", 0.3333, 0.5, 0.2721], ["H", 0.5, 0.8333, 0.2721], ["H", 0.6667, 0.6667, 0.2721], ["H", 0.6667, 0.1667, 0.2721], ["H", 0.8333, 0.5, 0.2721], ["H", 0.0, 0.8333, 0.2721], ["H", 1.0, 0.3333, 0.2721], ["O", 0.6574, 0.8227, 0.6743], ["Sc", 0.0245, 0.6607, 0.7544], ["O", 0.509, 0.9913, 0.6771], ["Sc", 0.3525, 0.3379, 0.7026], ["O", 0.5049, 0.0604, 0.8513], ["Sc", 0.6786, 0.9862, 0.7013], ["O", 0.8686, 0.8602, 0.9064], ["O", 0.8424, 0.9887, 0.7245], ["O", 0.8131, 0.1581, 0.9561], ["O", 0.0287, 0.2728, 0.8416], ["O", 0.1075, 0.7354, 0.7938], ["O", 0.3654, 0.0032, 0.7268], ["Sc", 0.642, 0.2109, 0.8231], ["O", 0.763, 0.1277, 0.8435], ["O", 0.0343, 0.0043, 0.6753], ["O", 0.5688, 0.7279, 0.9018], ["Sc", 0.1719, 0.6949, 0.8845], ["Sc", 0.3302, 0.817, 0.7026], ["O", 0.3444, 0.3945, 0.9001], ["O", 0.6862, 0.659, 0.7344], ["O", 0.3258, 0.6711, 0.9591], ["Sc", 0.419, 0.6298, 0.7603], ["O", 0.0093, 0.3105, 0.7276], ["O", 0.5689, 0.5438, 0.8478], ["O", 0.298, 0.629, 0.7922], ["Sc", 0.4761, 0.8197, 0.9293], ["O", 0.7697, 0.3252, 0.9014], ["O", 0.1952, 0.8594, 0.8532], ["Hf", 0.1666, 0.4981, 0.9373], ["O", 0.7859, 0.4005, 0.8411], ["O", 0.959, 0.1927, 0.7824], ["O", 0.6707, 0.146, 0.7266], ["O", 0.6698, 0.3187, 0.6736], ["Sc", 0.9432, 0.5764, 0.8176], ["Sc", 0.1632, 0.239, 0.8697], ["Hf", 0.6423, 0.4766, 0.7627], ["O", 0.4956, 0.0004, 0.9574], ["O", 0.1676, 0.3472, 0.9587], ["O", 0.8143, 0.6344, 0.6746], ["Sc", 0.9969, 0.143, 0.6973], ["O", 0.8221, 0.6183, 0.7844], ["Hf", 0.0113, 0.8533, 0.9356], ["Sc", 0.8579, 0.845, 0.749], ["O", 0.8242, 0.4563, 0.7385], ["O", 0.9872, 0.1942, 0.8987], ["O", 0.9976, 0.4833, 0.6747], ["O", 0.4884, 0.4921, 0.6743], ["Sc", 0.4623, 0.3515, 0.9293], ["O", 0.0228, 0.8299, 0.7348], ["Sc", 0.1407, 0.2738, 0.7564], ["Sc", 0.6595, 0.1739, 0.9315], ["Sc", 0.1473, 0.4391, 0.8147], ["O", 0.6892, 0.3457, 0.9569], ["O", 0.8473, 0.8956, 0.7913], ["Sc", 0.9106, 0.3029, 0.8761], ["O", 0.5183, 0.3443, 0.7275], ["O", 0.6728, 0.5137, 0.9092], ["O", 0.8494, 0.6787, 0.9568], ["Hf", 0.856, 0.2842, 0.7586], ["O", 0.9732, 0.4495, 0.7861], ["O", 0.2991, 0.6255, 0.9034], ["O", 0.662, 0.0085, 0.9063], ["O", 0.1684, 0.6528, 0.7274], ["Sc", 0.3345, 0.0157, 0.9385], ["O", 0.8338, 0.1301, 0.6741], ["O", 0.98, 0.9956, 0.9583], ["O", 0.3309, 0.208, 0.8504], ["O", 0.5471, 0.5764, 0.7858], ["O", 0.1712, 0.3289, 0.6763], ["Sc", 0.5104, 0.0058, 0.758], ["O", 0.0129, 0.5148, 0.9593], ["Sc", 0.832, 0.4762, 0.6929], ["O", 0.0361, 0.4828, 0.9017], ["O", 0.6864, 0.1614, 0.7837], ["Sc", 0.1687, 0.9825, 0.7053], ["Hf", 0.8905, 0.0634, 0.8225], ["O", 0.4155, 0.9402, 0.7957], ["Sc", 0.416, 0.3806, 0.8191], ["O", 0.5605, 0.3376, 0.7977], ["Hf", 0.3445, 0.0539, 0.8724], ["Sc", 0.6571, 0.6572, 0.6907], ["Sc", 0.855, 0.0381, 0.9275], ["Sc", 0.159, 0.4935, 0.7015], ["O", 0.0001, 0.7038, 0.903], ["O", 0.6596, 0.8368, 0.9561], ["O", 0.2876, 0.4376, 0.8452], ["Sc", 0.6775, 0.6832, 0.9324], ["O", 0.3499, 0.171, 0.6781], ["O", 0.3112, 0.6558, 0.6762], ["O", 0.0268, 0.0358, 0.8482], ["O", 0.3045, 0.4657, 0.7316], ["O", 0.1683, 0.8622, 0.9608], ["Sc", 0.861, 0.4981, 0.9289], ["Hf", 0.4188, 0.5816, 0.8755], ["Sc", 0.9997, 0.863, 0.8697], ["O", 0.5236, 0.5185, 0.9573], ["O", 0.4135, 0.7534, 0.8508], ["Sc", 0.7236, 0.7178, 0.8165], ["O", 0.1661, 0.9936, 0.9035], ["O", 0.4666, 0.1742, 0.9085], ["Sc", 0.5212, 0.1749, 0.702], ["O", 0.4951, 0.8317, 0.7359], ["O", 0.2584, 0.3521, 0.7912], ["O", 0.7219, 0.8745, 0.8403], ["O", 0.3513, 0.1894, 0.9591], ["O", 0.1717, 0.1631, 0.7253], ["Hf", 0.283, 0.7772, 0.8181], ["O", 0.1125, 0.5838, 0.8414], ["Sc", 0.6033, 0.9408, 0.8629], ["O", 0.1942, 0.8519, 0.6769], ["O", 0.3464, 0.8853, 0.9048], ["O", 0.8602, 0.6853, 0.8454], ["Sc", 0.7128, 0.5045, 0.8667]]}, "structure_after_r2scan": {"lattice_angstrom": [[9.567, 5.524, 0.0], [-9.567, 5.524, 0.0], [0.0, 0.0, 44.275]], "sites_fractional": [["Ga", 0.0024, 0.4961, 0.6329], ["Ga", 0.1693, 0.8315, 0.6356], ["Ga", 0.0032, 0.9956, 0.6342], ["Ga", 0.1676, 0.3302, 0.6341], ["Ga", 0.3324, 0.6633, 0.6349], ["Ga", 0.334, 0.1633, 0.6354], ["Ga", 0.4957, 0.4941, 0.6324], ["Ga", 0.6665, 0.8327, 0.6325], ["Ga", 0.5004, 0.9958, 0.6349], ["Ga", 0.6652, 0.3271, 0.632], ["Ga", 0.8341, 0.6618, 0.6327], ["Ga", 0.8331, 0.1613, 0.6334], ["N", 0.167, 0.6654, 0.6196], ["N", 0.3351, 0.9987, 0.6201], ["N", 0.1694, 0.1646, 0.6197], ["N", 0.3313, 0.4978, 0.6191], ["N", 0.498, 0.8297, 0.6194], ["N", 0.4988, 0.3291, 0.6191], ["N", 0.6659, 0.663, 0.6196], ["N", 0.8364, 0.9956, 0.6189], ["N", 0.6665, 0.1606, 0.619], ["N", 0.834, 0.4952, 0.619], ["N", 0.0016, 0.8286, 0.62], ["N", 0.0004, 0.3285, 0.6193], ["Ga", 0.1671, 0.6672, 0.5755], ["Ga", 0.3338, 0.0001, 0.5758], ["Ga", 0.1675, 0.1667, 0.5755], ["Ga", 0.3325, 0.5, 0.5752], ["Ga", 0.4991, 0.833, 0.5753], ["Ga", 0.4991, 0.3322, 0.575], ["Ga", 0.6666, 0.6664, 0.5751], ["Ga", 0.8342, 0.9996, 0.5751], ["Ga", 0.6664, 0.1651, 0.5751], ["Ga", 0.8337, 0.4995, 0.5749], ["Ga", 0.0009, 0.8331, 0.5755], ["Ga", 0.0002, 0.3326, 0.5752], ["N", 0.0, 0.5, 0.5606], ["N", 0.1667, 0.8333, 0.5606], ["N", 0.0, 0.0, 0.5606], ["N", 0.1667, 0.3333, 0.5606], ["N", 0.3333, 0.6667, 0.5606], ["N", 0.3333, 0.1667, 0.5606], ["N", 0.5, 0.5, 0.5606], ["N", 0.6667, 0.8333, 0.5606], ["N", 0.5, 0.0, 0.5606], ["N", 0.6667, 0.3333, 0.5606], ["N", 0.8333, 0.6667, 0.5606], ["N", 0.8333, 0.1667, 0.5606], ["Ga", 0.0, 0.5, 0.5164], ["Ga", 0.1667, 0.8333, 0.5164], ["Ga", 0.0, 0.0, 0.5164], ["Ga", 0.1667, 0.3333, 0.5164], ["Ga", 0.3333, 0.6667, 0.5164], ["Ga", 0.3333, 0.1667, 0.5164], ["Ga", 0.5, 0.5, 0.5164], ["Ga", 0.6667, 0.8333, 0.5164], ["Ga", 0.5, 0.0, 0.5164], ["Ga", 0.6667, 0.3333, 0.5164], ["Ga", 0.8333, 0.6667, 0.5164], ["Ga", 0.8333, 0.1667, 0.5164], ["N", 0.1667, 0.6667, 0.5019], ["N", 0.3333, 1.0, 0.5019], ["N", 0.1667, 0.1667, 0.5019], ["N", 0.3333, 0.5, 0.5019], ["N", 0.5, 0.8333, 0.5019], ["N", 0.5, 0.3333, 0.5019], ["N", 0.6667, 0.6667, 0.5019], ["N", 0.8333, 1.0, 0.5019], ["N", 0.6667, 0.1667, 0.5019], ["N", 0.8333, 0.5, 0.5019], ["N", 0.0, 0.8333, 0.5019], ["N", 1.0, 0.3333, 0.5019], ["Ga", 0.1667, 0.6667, 0.4577], ["Ga", 0.3333, 1.0, 0.4577], ["Ga", 0.1667, 0.1667, 0.4577], ["Ga", 0.3333, 0.5, 0.4577], ["Ga", 0.5, 0.8333, 0.4577], ["Ga", 0.5, 0.3333, 0.4577], ["Ga", 0.6667, 0.6667, 0.4577], ["Ga", 0.8333, 1.0, 0.4577], ["Ga", 0.6667, 0.1667, 0.4577], ["Ga", 0.8333, 0.5, 0.4577], ["Ga", 0.0, 0.8333, 0.4577], ["Ga", 1.0, 0.3333, 0.4577], ["N", 0.0, 0.5, 0.4433], ["N", 0.1667, 0.8333, 0.4433], ["N", 0.0, 0.0, 0.4433], ["N", 0.1667, 0.3333, 0.4433], ["N", 0.3333, 0.6667, 0.4433], ["N", 0.3333, 0.1667, 0.4433], ["N", 0.5, 0.5, 0.4433], ["N", 0.6667, 0.8333, 0.4433], ["N", 0.5, 0.0, 0.4433], ["N", 0.6667, 0.3333, 0.4433], ["N", 0.8333, 0.6667, 0.4433], ["N", 0.8333, 0.1667, 0.4433], ["Ga", 0.0, 0.5, 0.3991], ["Ga", 0.1667, 0.8333, 0.3991], ["Ga", 0.0, 0.0, 0.3991], ["Ga", 0.1667, 0.3333, 0.3991], ["Ga", 0.3333, 0.6667, 0.3991], ["Ga", 0.3333, 0.1667, 0.3991], ["Ga", 0.5, 0.5, 0.3991], ["Ga", 0.6667, 0.8333, 0.3991], ["Ga", 0.5, 0.0, 0.3991], ["Ga", 0.6667, 0.3333, 0.3991], ["Ga", 0.8333, 0.6667, 0.3991], ["Ga", 0.8333, 0.1667, 0.3991], ["N", 0.1667, 0.6667, 0.3846], ["N", 0.3333, 1.0, 0.3846], ["N", 0.1667, 0.1667, 0.3846], ["N", 0.3333, 0.5, 0.3846], ["N", 0.5, 0.8333, 0.3846], ["N", 0.5, 0.3333, 0.3846], ["N", 0.6667, 0.6667, 0.3846], ["N", 0.8333, 1.0, 0.3846], ["N", 0.6667, 0.1667, 0.3846], ["N", 0.8333, 0.5, 0.3846], ["N", 0.0, 0.8333, 0.3846], ["N", 1.0, 0.3333, 0.3846], ["H", 0.3333, 1.0, 0.3616], ["H", 0.1667, 0.1667, 0.3616], ["H", 0.3333, 0.5, 0.3616], ["H", 0.5, 0.8333, 0.3616], ["H", 0.6667, 0.6667, 0.3616], ["H", 0.6667, 0.1667, 0.3616], ["H", 0.8333, 0.5, 0.3616], ["H", 0.0, 0.8333, 0.3616], ["H", 1.0, 0.3333, 0.3616], ["Ga", 0.999, 0.5031, 0.0013], ["Ga", 0.1661, 0.8373, 0.0022], ["Ga", 0.9971, 0.0046, 1.0], ["Ga", 0.1658, 0.3355, 0.9997], ["Ga", 0.3327, 0.6694, 0.001], ["Ga", 0.3347, 0.1743, 0.0006], ["Ga", 0.5011, 0.5049, 0.9992], ["Ga", 0.666, 0.8382, 0.9983], ["Ga", 0.4997, 0.0025, 0.0003], ["Ga", 0.6671, 0.3377, 0.9987], ["Ga", 0.8335, 0.6697, 0.0], ["Ga", 0.8309, 0.1695, 0.998], ["N", 0.1662, 0.6703, 0.0152], ["N", 0.3346, 0.0052, 0.0147], ["N", 0.1652, 0.1689, 0.0142], ["N", 0.3342, 0.5026, 0.0144], ["N", 0.5, 0.8364, 0.0142], ["N", 0.5028, 0.3397, 0.0144], ["N", 0.668, 0.6724, 0.0137], ["N", 0.8306, 0.0039, 0.014], ["N", 0.6656, 0.1702, 0.0138], ["N", 0.8325, 0.5037, 0.0144], ["N", 0.998, 0.8372, 0.0147], ["N", 0.9972, 0.3343, 0.0142], ["Ga", 0.1667, 0.667, 0.059], ["Ga", 0.3342, 0.0012, 0.0587], ["Ga", 0.1664, 0.1669, 0.0584], ["Ga", 0.3337, 0.5, 0.0584], ["Ga", 0.5006, 0.8339, 0.0584], ["Ga", 0.5011, 0.3346, 0.0583], ["Ga", 0.6668, 0.6676, 0.058], ["Ga", 0.8326, 0.0006, 0.058], ["Ga", 0.667, 0.1675, 0.058], ["Ga", 0.8328, 0.5003, 0.0585], ["Ga", 0.9992, 0.8338, 0.0587], ["Ga", 0.9992, 0.3326, 0.0582], ["N", 0.0, 0.5, 0.0731], ["N", 0.1667, 0.8333, 0.0731], ["N", 0.0, 0.0, 0.0731], ["N", 0.1667, 0.3333, 0.0731], ["N", 0.3333, 0.6667, 0.0731], ["N", 0.3333, 0.1667, 0.0731], ["N", 0.5, 0.5, 0.0731], ["N", 0.6667, 0.8333, 0.0731], ["N", 0.5, 0.0, 0.0731], ["N", 0.6667, 0.3333, 0.0731], ["N", 0.8333, 0.6667, 0.0731], ["N", 0.8333, 0.1667, 0.0731], ["Ga", 0.0, 0.5, 0.1173], ["Ga", 0.1667, 0.8333, 0.1173], ["Ga", 0.0, 0.0, 0.1173], ["Ga", 0.1667, 0.3333, 0.1173], ["Ga", 0.3333, 0.6667, 0.1173], ["Ga", 0.3333, 0.1667, 0.1173], ["Ga", 0.5, 0.5, 0.1173], ["Ga", 0.6667, 0.8333, 0.1173], ["Ga", 0.5, 0.0, 0.1173], ["Ga", 0.6667, 0.3333, 0.1173], ["Ga", 0.8333, 0.6667, 0.1173], ["Ga", 0.8333, 0.1667, 0.1173], ["N", 0.1667, 0.6667, 0.1318], ["N", 0.3333, 1.0, 0.1318], ["N", 0.1667, 0.1667, 0.1318], ["N", 0.3333, 0.5, 0.1318], ["N", 0.5, 0.8333, 0.1318], ["N", 0.5, 0.3333, 0.1318], ["N", 0.6667, 0.6667, 0.1318], ["N", 0.8333, 1.0, 0.1318], ["N", 0.6667, 0.1667, 0.1318], ["N", 0.8333, 0.5, 0.1318], ["N", 0.0, 0.8333, 0.1318], ["N", 1.0, 0.3333, 0.1318], ["Ga", 0.1667, 0.6667, 0.176], ["Ga", 0.3333, 1.0, 0.176], ["Ga", 0.1667, 0.1667, 0.176], ["Ga", 0.3333, 0.5, 0.176], ["Ga", 0.5, 0.8333, 0.176], ["Ga", 0.5, 0.3333, 0.176], ["Ga", 0.6667, 0.6667, 0.176], ["Ga", 0.8333, 1.0, 0.176], ["Ga", 0.6667, 0.1667, 0.176], ["Ga", 0.8333, 0.5, 0.176], ["Ga", 0.0, 0.8333, 0.176], ["Ga", 1.0, 0.3333, 0.176], ["N", 0.0, 0.5, 0.1904], ["N", 0.1667, 0.8333, 0.1904], ["N", 0.0, 0.0, 0.1904], ["N", 0.1667, 0.3333, 0.1904], ["N", 0.3333, 0.6667, 0.1904], ["N", 0.3333, 0.1667, 0.1904], ["N", 0.5, 0.5, 0.1904], ["N", 0.6667, 0.8333, 0.1904], ["N", 0.5, 0.0, 0.1904], ["N", 0.6667, 0.3333, 0.1904], ["N", 0.8333, 0.6667, 0.1904], ["N", 0.8333, 0.1667, 0.1904], ["Ga", 0.0, 0.5, 0.2346], ["Ga", 0.1667, 0.8333, 0.2346], ["Ga", 0.0, 0.0, 0.2346], ["Ga", 0.1667, 0.3333, 0.2346], ["Ga", 0.3333, 0.6667, 0.2346], ["Ga", 0.3333, 0.1667, 0.2346], ["Ga", 0.5, 0.5, 0.2346], ["Ga", 0.6667, 0.8333, 0.2346], ["Ga", 0.5, 0.0, 0.2346], ["Ga", 0.6667, 0.3333, 0.2346], ["Ga", 0.8333, 0.6667, 0.2346], ["Ga", 0.8333, 0.1667, 0.2346], ["N", 0.1667, 0.6667, 0.2491], ["N", 0.3333, 1.0, 0.2491], ["N", 0.1667, 0.1667, 0.2491], ["N", 0.3333, 0.5, 0.2491], ["N", 0.5, 0.8333, 0.2491], ["N", 0.5, 0.3333, 0.2491], ["N", 0.6667, 0.6667, 0.2491], ["N", 0.8333, 1.0, 0.2491], ["N", 0.6667, 0.1667, 0.2491], ["N", 0.8333, 0.5, 0.2491], ["N", 0.0, 0.8333, 0.2491], ["N", 1.0, 0.3333, 0.2491], ["H", 0.3333, 1.0, 0.2721], ["H", 0.1667, 0.1667, 0.2721], ["H", 0.3333, 0.5, 0.2721], ["H", 0.5, 0.8333, 0.2721], ["H", 0.6667, 0.6667, 0.2721], ["H", 0.6667, 0.1667, 0.2721], ["H", 0.8333, 0.5, 0.2721], ["H", 0.0, 0.8333, 0.2721], ["H", 1.0, 0.3333, 0.2721], ["O", 0.6566, 0.8233, 0.6743], ["Sc", 0.0209, 0.6598, 0.7543], ["O", 0.5069, 0.9917, 0.6772], ["Sc", 0.3496, 0.3375, 0.7028], ["O", 0.4988, 0.0661, 0.8509], ["Sc", 0.6766, 0.9866, 0.7014], ["O", 0.8618, 0.8573, 0.9063], ["O", 0.8405, 0.9906, 0.7247], ["O", 0.807, 0.1533, 0.9563], ["O", 0.0213, 0.2731, 0.8414], ["O", 0.1023, 0.7364, 0.7936], ["O", 0.3628, 0.0032, 0.7269], ["Sc", 0.6377, 0.2168, 0.8231], ["O", 0.7571, 0.1322, 0.8438], ["O", 0.0318, 0.0051, 0.6754], ["O", 0.5617, 0.7224, 0.9021], ["Sc", 0.1665, 0.6945, 0.884], ["Sc", 0.328, 0.8171, 0.7028], ["O", 0.3398, 0.3945, 0.8998], ["O", 0.6839, 0.6603, 0.7342], ["O", 0.3199, 0.6692, 0.9594], ["Sc", 0.4128, 0.6312, 0.7599], ["O", 0.0067, 0.3125, 0.7275], ["O", 0.5609, 0.5462, 0.8474], ["O", 0.2921, 0.6288, 0.7922], ["Sc", 0.4689, 0.816, 0.9288], ["O", 0.7632, 0.3195, 0.9018], ["O", 0.1892, 0.8601, 0.8531], ["Hf", 0.1608, 0.4978, 0.9374], ["O", 0.7797, 0.4058, 0.8417], ["O", 0.9531, 0.1953, 0.7822], ["O", 0.6681, 0.1464, 0.7267], ["O", 0.6677, 0.3182, 0.6736], ["Sc", 0.9362, 0.5782, 0.8174], ["Sc", 0.1554, 0.2394, 0.8695], ["Hf", 0.6384, 0.4797, 0.7624], ["O", 0.4893, 0.9969, 0.9575], ["O", 0.1646, 0.3493, 0.9588], ["O", 0.811, 0.6337, 0.6746], ["Sc", 0.9943, 0.1438, 0.6973], ["O", 0.8179, 0.6197, 0.7839], ["Hf", 0.0056, 0.8509, 0.9352], ["Sc", 0.8558, 0.8457, 0.749], ["O", 0.8205, 0.4569, 0.7383], ["O", 0.98, 0.1929, 0.8986], ["O", 0.9955, 0.4845, 0.6749], ["O", 0.4862, 0.4913, 0.6744], ["Sc", 0.4584, 0.3497, 0.929], ["O", 0.02, 0.8294, 0.7346], ["Sc", 0.1361, 0.2736, 0.7563], ["Sc", 0.6539, 0.1698, 0.9317], ["Sc", 0.1393, 0.4394, 0.8144], ["O", 0.685, 0.3432, 0.957], ["O", 0.8431, 0.8984, 0.791], ["Sc", 0.9043, 0.3028, 0.876], ["O", 0.5158, 0.3445, 0.7275], ["O", 0.6677, 0.5109, 0.9092], ["O", 0.8452, 0.6769, 0.9569], ["Hf", 0.8509, 0.2852, 0.7582], ["O", 0.9649, 0.4503, 0.7862], ["O", 0.2929, 0.6248, 0.9035], ["O", 0.6544, 0.0041, 0.9062], ["O", 0.1688, 0.6529, 0.7279], ["Sc", 0.3297, 0.0141, 0.9382], ["O", 0.8315, 0.1318, 0.6743], ["O", 0.9739, 0.9924, 0.9582], ["O", 0.3216, 0.2076, 0.8503], ["O", 0.5416, 0.5793, 0.7851], ["O", 0.1689, 0.3292, 0.6764], ["Sc", 0.508, 0.0064, 0.7583], ["O", 0.0071, 0.5131, 0.9595], ["Sc", 0.8288, 0.4757, 0.6929], ["O", 0.0296, 0.4823, 0.9017], ["O", 0.6821, 0.1652, 0.7838], ["Sc", 0.1654, 0.9817, 0.7054], ["Hf", 0.8815, 0.065, 0.8221], ["O", 0.4141, 0.9399, 0.796], ["Sc", 0.4074, 0.38, 0.8191], ["O", 0.5568, 0.3428, 0.7981], ["Hf", 0.3373, 0.0548, 0.8722], ["Sc", 0.6541, 0.6569, 0.6906], ["Sc", 0.8477, 0.0337, 0.9273], ["Sc", 0.1571, 0.4938, 0.7016], ["O", 0.9927, 0.7024, 0.9023], ["O", 0.6545, 0.8341, 0.9562], ["O", 0.2786, 0.4372, 0.8451], ["Sc", 0.6718, 0.6803, 0.9325], ["O", 0.3472, 0.1706, 0.6782], ["O", 0.3111, 0.6567, 0.6764], ["O", 0.015, 0.035, 0.8481], ["O", 0.3004, 0.4645, 0.7316], ["O", 0.1628, 0.8626, 0.9608], ["Sc", 0.8548, 0.4943, 0.9285], ["Hf", 0.4112, 0.5809, 0.8752], ["Sc", 0.9938, 0.864, 0.8693], ["O", 0.5206, 0.5153, 0.9576], ["O", 0.4028, 0.7544, 0.8515], ["Sc", 0.7143, 0.7211, 0.8159], ["O", 0.1593, 0.992, 0.9034], ["O", 0.4593, 0.1724, 0.9082], ["Sc", 0.5185, 0.1744, 0.7021], ["O", 0.4928, 0.833, 0.7359], ["O", 0.2518, 0.3528, 0.7913], ["O", 0.7072, 0.8773, 0.8384], ["O", 0.351, 0.1886, 0.9593], ["O", 0.1687, 0.1627, 0.7253], ["Hf", 0.2769, 0.7772, 0.8178], ["O", 0.1052, 0.5844, 0.8411], ["Sc", 0.5934, 0.945, 0.8623], ["O", 0.1921, 0.8516, 0.677], ["O", 0.3415, 0.8847, 0.9045], ["O", 0.8525, 0.6907, 0.8445], ["Sc", 0.7078, 0.5125, 0.8663]]}, "definitions": "The barrier for holes is the channel's valence edge less the insulator's, and that for electrons is the insulator's conduction edge less the channel's. By our own rule, the glass's valence edge passes over one filled level for every 20 anions, which in oxides usually puts it 0.2 to 0.7 eV under the highest, and with nitrogen can put it further. Its conduction edge passes over up to as many empty levels that are spread over fewer than ten atoms.", "run_times": ["r²SCAN and HSE06 on the channel's crystal (4 atoms): 11 s on 16 vCPUs (Intel Xeon).", "melt, quench and vibrations of the glass with PET-MAD, 6 runs (104 atoms): 899 to 1,171 s each on 4 vCPUs (Intel Xeon).", "r²SCAN relaxation of the glass in the DFT code, 6 runs (104 atoms): 169 to 584 s each on 16 vCPUs (AMD EPYC, Intel Xeon).", "levels of the glass in the DFT code, once with HSE06 and twice with dielectric-dependent PBE0, 6 runs (104 atoms): 291 to 599 s each on 16 vCPUs (AMD EPYC, Intel Xeon).", "melt and quench of the insulator on the channel with PET-MAD, 10 runs (281 atoms): 545 to 2,305 s each on 16 vCPUs (AMD EPYC, Intel Xeon).", "r²SCAN relaxation of the stack in the DFT code, 10 runs (371 atoms): 350 to 603 s each on 16 vCPUs (AMD EPYC, Intel Xeon)."]}